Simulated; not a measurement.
{"material": "amorphous SiO₂/largely crystalline HfO₂ with an oxide layer of 75% Ca and 25% Sr", "family": "dipole layers between amorphous silica and largely crystalline hafnia", "design": {"dopant": "Sr", "codopant": "Ca", "share": 75}, "added_cations_1e14_per_cm2": {"Ca": 5.44, "Sr": 1.81}, "method": "Learned potentials made this structure. NEP89 quenched the two films, and PET-MAD relaxed them, and then, with every mass set to 25 u, melted the middle of the stack at 5000 K, held it at 3200 K for 4.5 ps, cooled it to 1400 K in 9 ps and then to 100 K, and relaxed it. r²SCAN at 500 eV (PAW, Γ point, dipole correction) then relaxed it for up to 12 steps, towards 0.12 eV/Å. Atoms tagged 0 stayed where the potentials put them, and those tagged 2 moved as one body. The undoped stacks' and crystalline oxides' values were calculated beforehand in the DFT code, with the same PAW files. A threshold shift is the vacuum step of a blank, which is the same stack with a layer of HfO₂, less this stack's.", "check_against_measurements": "This method missed its check: for six elements, differences between mean shifts were 0.32 V off, where 0.25 was allowed and predicting no change gives 0.44. That supports a large change's direction, and not its size. The other quantities are unchecked. No measured shift was compared for Ca. Measured with Sr alone, in other stacks: the most negative of five caps of unknown dose (Kirsch et al., Applied Physics Letters, 2008), whose shifts were 0.25 to 0.6 V in size (Sivasubramani et al., VLSI Symposium 2007).", "limits": "There is no silicon channel, gate metal or fixed charge, and the layer was put at the interface by hand. The potentials have no explicit long-range electrostatics. PET-MAD's energies favour large dipoles more than r²SCAN's do, so it probably exaggerates differences between layers. The slab's free faces can set its gap. The melt's height is fixed by an assumed volume for each oxide, which the added thickness mostly repeats.", "note": "This is one small glass. Its step scatters from glass to glass by 0.6 to 1.2 V, depending on the layer, so only the mean of many is a prediction. A state's shares are as the DFT code divides it among the atoms, and another division would give other shares.", "zero_of_the_shifts": "The blank only adds HfO₂ to HfO₂, which should shift nothing, yet its vacuum step lies 0.26 ± 0.05 V from that of the stack with no layer, for an unknown cause. So the zero of these shifts is unsure by about that much, and those from the blank were mostly more negative than the measured ones.", "threshold_shift_of_all_cells_V": {"mean": -0.994, "standard_error": 0.088, "cells": 128, "mean_from_the_stack_with_no_layer": -0.729}, "r2SCAN": {"vacuum_step_hafnia_less_silica_eV": 0.451, "slab_gap_eV": 3.515, "highest_filled_state_shares": {"O": 0.92, "Si": 0.0, "Hf": 0.05, "Ca": 0.01, "Sr": 0.02}, "lowest_empty_state_shares": {"O": 0.67, "Si": 0.25, "Hf": 0.0, "Ca": 0.07, "Sr": 0.01}, "threshold_shift_V": -1.596, "largest_force_left_eV_per_angstrom": 0.081, "dopants": {"Ca": {"effective_coordination_number": 4.18, "oxygen_bond_angstrom": 2.282, "share_of_its_oxygens_on_Si": 0.7, "share_of_its_oxygens_on_Hf": 0.35}, "Sr": {"effective_coordination_number": 5.26, "oxygen_bond_angstrom": 2.484, "share_of_its_oxygens_on_Si": 0.44, "share_of_its_oxygens_on_Hf": 0.56}}, "Si_O_Si_bridges": 42, "oxygens_on_one_Si": 12, "O_O_bonds": 0}, "structure_from_the_learned_potentials": {"cell_angstrom": [10.5, 10.5, 29.0], "elements": "O O O O O O O O O Si O O Si Si O Si Si Si O O O O O O O Si O O O O O Si O O O O O O O O O O Si Si Si O Si O O O Si O O O Si Si O O Si Si Si O Si O Si Si O O Si O Si Si O Hf O O Hf Hf Hf O O Hf Hf O O O O Hf O O O O Hf Hf Hf Hf Hf O O O O Hf Hf O O O Hf O Hf O O O Hf Hf O O Hf O O Hf O Hf O O O Hf Hf O O O O O O Hf O O O O O O O O O O O O O O Ca Ca Ca O Sr Ca O Ca O O Ca Sr", "tags": "0110111011010100010100100010011100100001110011011111110100010000010011112111221212211112112211111122211222221222112122222212122111112212221211111111111111111111", "positions_angstrom": [[2.528, 2.356, 7.938], [1.453, 9.958, 9.506], [9.579, 10.417, 10.971], [9.384, 2.866, 5.665], [2.125, 2.385, 12.531], [0.725, 4.553, 11.75], [3.214, 8.852, 16.264], [5.701, 1.542, 8.323], [4.059, 0.468, 12.116], [1.748, 8.369, 9.891], [9.777, 0.232, 5.935], [9.071, 5.267, 9.914], [1.121, 2.605, 8.712], [3.662, 2.072, 12.092], [4.651, 5.591, 5.395], [5.046, 5.304, 8.55], [5.757, 1.38, 6.71], [10.304, 9.734, 9.754], [10.267, 6.33, 7.751], [4.572, 3.033, 12.99], [6.161, 8.542, 8.053], [0.676, 4.146, 8.555], [6.981, 5.196, 11.633], [8.3, 8.687, 6.383], [2.06, 7.514, 8.536], [2.782, 2.344, 6.319], [6.426, 10.127, 12.91], [6.246, 7.569, 5.61], [6.214, 5.723, 7.518], [9.179, 6.604, 12.018], [0.15, 8.158, 10.285], [8.073, 6.072, 10.921], [2.756, 3.814, 5.632], [6.211, 10.37, 6.236], [6.173, 1.328, 10.802], [10.495, 1.789, 7.871], [9.468, 9.701, 8.389], [2.093, 6.323, 6.226], [4.251, 1.66, 6.097], [5.504, 9.18, 10.557], [0.935, 2.297, 10.284], [3.698, 6.545, 13.137], [6.706, 8.83, 6.556], [8.045, 3.649, 6.252], [2.535, 7.557, 12.749], [2.699, 8.122, 11.176], [3.29, 5.213, 6.214], [1.857, 0.055, 18.013], [9.978, 2.486, 12.665], [4.995, 6.61, 9.58], [5.522, 10.443, 11.618], [5.518, 3.962, 9.431], [7.281, 1.524, 14.46], [10.019, 5.267, 14.064], [1.117, 7.121, 7.265], [10.439, 5.709, 12.612], [1.428, 1.684, 5.671], [7.371, 4.934, 5.423], [9.78, 4.975, 8.517], [0.737, 2.896, 11.802], [6.162, 5.963, 5.912], [6.855, 2.518, 6.275], [9.676, 9.382, 6.819], [8.59, 4.231, 7.692], [10.389, 1.69, 6.239], [6.036, 7.962, 9.575], [3.717, 4.89, 7.744], [0.492, 8.458, 6.573], [7.357, 10.393, 14.423], [7.441, 7.398, 10.154], [5.319, 2.319, 9.7], [1.907, 8.4, 15.443], [3.578, 9.091, 23.605], [3.565, 4.22, 18.215], [0.084, 2.695, 19.696], [5.316, 0.387, 17.827], [1.828, 2.69, 23.174], [1.829, 7.939, 23.172], [0.127, 4.182, 18.258], [7.08, 6.65, 23.541], [3.596, 5.525, 19.968], [3.578, 5.275, 22.074], [5.329, 7.938, 23.173], [3.6, 2.746, 19.712], [8.888, 5.642, 17.962], [6.886, 4.53, 16.091], [7.113, 5.6, 19.891], [0.082, 0.025, 22.073], [7.118, 8.126, 19.6], [3.78, 4.458, 16.146], [0.076, 3.841, 23.598], [5.327, 9.405, 21.785], [1.861, 1.577, 19.448], [5.366, 1.684, 19.459], [5.377, 7.0, 19.472], [10.445, 9.65, 17.998], [7.105, 4.305, 18.143], [5.308, 5.62, 18.064], [0.079, 6.651, 23.541], [3.58, 1.401, 23.547], [1.829, 4.154, 21.782], [7.088, 9.537, 17.956], [3.75, 9.597, 18.067], [8.831, 9.409, 21.781], [1.831, 1.428, 21.593], [8.832, 6.68, 21.586], [8.828, 2.688, 23.167], [0.08, 9.092, 23.598], [8.79, 1.674, 19.433], [7.076, 3.839, 23.594], [5.325, 1.426, 21.587], [7.08, 1.399, 23.538], [8.828, 6.982, 19.423], [1.856, 6.773, 19.55], [5.328, 6.677, 21.589], [0.013, 0.198, 19.874], [5.327, 2.689, 23.168], [8.828, 4.158, 21.779], [8.834, 1.429, 21.585], [0.078, 5.274, 22.072], [1.831, 6.676, 21.589], [7.079, 0.023, 22.072], [0.285, 8.018, 19.173], [3.579, 3.842, 23.6], [3.448, 8.038, 19.342], [7.078, 5.274, 22.072], [3.579, 0.024, 22.078], [0.068, 5.553, 19.966], [5.356, 3.068, 17.91], [1.88, 2.975, 17.938], [1.852, 5.54, 18.036], [7.088, 2.825, 19.704], [1.832, 9.403, 21.78], [8.83, 7.941, 23.169], [8.821, 0.37, 17.824], [3.578, 6.649, 23.544], [0.079, 1.4, 23.544], [5.326, 4.156, 21.778], [3.646, 0.232, 19.906], [7.079, 9.09, 23.598], [7.073, 0.26, 19.804], [0.143, 4.358, 16.311], [1.659, 6.82, 15.458], [8.777, 8.304, 17.707], [5.43, 8.275, 17.776], [8.781, 9.994, 13.798], [0.525, 9.004, 16.09], [6.908, 9.656, 15.769], [10.075, 8.823, 12.59], [9.938, 6.615, 16.096], [1.886, 4.712, 15.054], [2.163, 8.787, 13.8], [5.328, 2.645, 15.494], [8.293, 1.249, 12.167], [1.04, 6.901, 12.668], [4.883, 5.045, 11.91], [8.798, 3.084, 17.867], [3.881, 2.424, 10.472], [5.135, 6.26, 16.0], [8.888, 3.313, 15.136]]}, "structure_after_r2SCAN": {"cell_angstrom": [10.5, 10.5, 29.0], "elements": "O O O O O O O O O Si O O Si Si O Si Si Si O O O O O O O Si O O O O O Si O O O O O O O O O O Si Si Si O Si O O O Si O O O Si Si O O Si Si Si O Si O Si Si O O Si O Si Si O Hf O O Hf Hf Hf O O Hf Hf O O O O Hf O O O O Hf Hf Hf Hf Hf O O O O Hf Hf O O O Hf O Hf O O O Hf Hf O O Hf O O Hf O Hf O O O Hf Hf O O O O O O Hf O O O O O O O O O O O O O O Ca Ca Ca O Sr Ca O Ca O O Ca Sr", "tags": "0110111011010100010100100010011100100001110011011111110100010000010011112111221212211112112211111122211222221222112122222212122111112212221211111111111111111111", "positions_angstrom": [[2.528, 2.356, 7.938], [1.52, 10.024, 9.331], [9.757, 10.541, 10.925], [9.384, 2.866, 5.665], [2.159, 2.399, 12.502], [0.77, 4.537, 11.605], [3.507, 8.77, 15.966], [5.701, 1.542, 8.323], [4.088, 0.47, 12.092], [1.832, 8.469, 9.813], [9.777, 0.232, 5.935], [9.057, 5.266, 9.898], [1.121, 2.605, 8.712], [3.684, 2.068, 12.038], [4.651, 5.591, 5.395], [5.046, 5.304, 8.55], [5.757, 1.38, 6.71], [10.388, 9.81, 9.702], [10.267, 6.33, 7.751], [4.63, 3.039, 12.878], [6.161, 8.542, 8.053], [0.676, 4.146, 8.555], [7.11, 5.295, 11.715], [8.3, 8.687, 6.383], [2.06, 7.514, 8.536], [2.782, 2.344, 6.319], [6.476, 10.073, 12.822], [6.246, 7.569, 5.61], [6.214, 5.723, 7.518], [9.354, 6.716, 11.902], [0.26, 8.269, 10.271], [8.161, 6.16, 10.934], [2.756, 3.814, 5.632], [6.211, 10.37, 6.236], [6.181, 1.342, 10.78], [10.495, 1.789, 7.871], [9.468, 9.701, 8.389], [2.093, 6.323, 6.226], [4.251, 1.66, 6.097], [5.508, 9.199, 10.505], [0.976, 2.26, 10.263], [3.94, 6.618, 12.883], [6.706, 8.83, 6.556], [8.045, 3.649, 6.252], [2.736, 7.58, 12.539], [2.867, 8.263, 11.016], [3.29, 5.213, 6.214], [2.156, -0.08, 17.72], [10.012, 2.494, 12.61], [5.018, 6.607, 9.574], [5.543, 10.44, 11.582], [5.524, 3.966, 9.438], [7.451, 1.432, 14.292], [10.16, 5.345, 13.912], [1.117, 7.121, 7.265], [10.592, 5.764, 12.467], [1.428, 1.684, 5.671], [7.371, 4.934, 5.423], [9.78, 4.975, 8.517], [0.774, 2.901, 11.76], [6.162, 5.963, 5.912], [6.855, 2.518, 6.275], [9.676, 9.382, 6.819], [8.59, 4.231, 7.692], [10.389, 1.69, 6.239], [6.051, 7.966, 9.575], [3.717, 4.89, 7.744], [0.492, 8.458, 6.573], [7.497, 10.302, 14.258], [7.471, 7.432, 10.131], [5.318, 2.312, 9.694], [2.174, 8.332, 15.199], [3.893, 8.92, 23.31], [3.871, 4.091, 17.959], [0.397, 2.534, 19.399], [5.606, 0.245, 17.554], [2.144, 2.519, 22.88], [2.144, 7.768, 22.878], [0.436, 4.024, 17.972], [7.396, 6.479, 23.246], [3.898, 5.373, 19.672], [3.893, 5.104, 21.78], [5.644, 7.767, 22.878], [3.898, 2.601, 19.443], [9.191, 5.493, 17.678], [7.16, 4.412, 15.848], [7.434, 5.445, 19.604], [0.397, -0.146, 21.779], [7.421, 7.964, 19.325], [4.095, 4.398, 15.894], [0.392, 3.67, 23.304], [5.643, 9.234, 21.49], [2.173, 1.429, 19.159], [5.661, 1.532, 19.186], [5.672, 6.857, 19.205], [10.736, 9.521, 17.736], [7.401, 4.159, 17.896], [5.625, 5.478, 17.809], [0.395, 6.48, 23.246], [3.895, 1.23, 23.252], [2.144, 3.983, 21.488], [7.385, 9.387, 17.718], [4.05, 9.453, 17.796], [9.146, 9.238, 21.486], [2.146, 1.257, 21.298], [9.147, 6.509, 21.292], [9.144, 2.517, 22.873], [0.395, 8.922, 23.304], [9.095, 1.524, 19.15], [7.391, 3.668, 23.299], [5.641, 1.255, 21.292], [7.395, 1.228, 23.243], [9.134, 6.82, 19.145], [2.156, 6.616, 19.264], [5.644, 6.506, 21.295], [0.314, 0.035, 19.579], [5.642, 2.518, 22.873], [9.143, 3.987, 21.485], [9.15, 1.258, 21.29], [0.393, 5.103, 21.778], [2.146, 6.505, 21.295], [7.394, -0.148, 21.777], [0.599, 7.85, 18.842], [3.894, 3.671, 23.306], [3.737, 7.881, 19.045], [7.393, 5.104, 21.778], [3.894, -0.147, 21.784], [0.381, 5.389, 19.664], [5.647, 2.933, 17.654], [2.201, 2.829, 17.644], [2.159, 5.405, 17.728], [7.393, 2.67, 19.425], [2.147, 9.232, 21.486], [9.145, 7.77, 22.874], [9.113, 0.227, 17.536], [3.894, 6.478, 23.25], [0.394, 1.229, 23.25], [5.642, 3.985, 21.484], [3.951, 0.077, 19.612], [7.394, 8.92, 23.303], [7.38, 0.105, 19.52], [0.456, 4.213, 16.025], [1.938, 6.757, 15.151], [9.074, 8.162, 17.431], [5.719, 8.124, 17.506], [8.894, 9.933, 13.572], [0.776, 8.931, 15.79], [7.108, 9.495, 15.564], [10.423, 8.934, 12.593], [10.231, 6.527, 15.891], [2.203, 4.626, 14.858], [2.335, 8.803, 13.57], [5.54, 2.548, 15.288], [8.342, 1.24, 12.066], [1.275, 6.869, 12.399], [5.024, 5.03, 11.83], [9.103, 2.94, 17.587], [3.86, 2.384, 10.407], [5.499, 6.189, 15.775], [9.124, 3.244, 14.938]]}, "run_times": ["melt and quench of 2 cells with the learned potential PET-MAD, 64 runs (160 atoms): 1,913 to 5,039 s each on 4 vCPUs (AMD EPYC, Intel Xeon).", "r²SCAN relaxation, 128 runs (160 atoms): 140 to 830 s each on 16 vCPUs (AMD EPYC, Intel Xeon).", "HSE06 single point, 4 runs (160 atoms): 437 to 638 s each on 16 vCPUs (AMD EPYC)."]}